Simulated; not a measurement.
{"material": "amorphous Hf₀.₈Mg₀.₂O₁.₈ on monolayer MoS₂", "family": "amorphous insulators on monolayer channels", "design": {"channel": "MoS2", "host": "Hf", "guest": "Mg", "share": 0.2, "nitrogen": 0}, "what": "one periodic stack of amorphous Hf₀.₈Mg₀.₂O₁.₈ and monolayer MoS₂, with two interfaces", "formula": "Hf32Mg8Mo12H8O76S24", "method": "A stack is periodic, with one perfect trigonal prismatic sheet of 12 formula units between the two faces of a film of the insulator. The film was melted and quenched alone by the learned potential PET-MAD, with every mass set to 25 u, and four hydrogens on each face, which extra anions balance (two H₂O in an oxide). Restraints kept it within 21 Å, the anions apart, and each hydrogen on an anion near its face. That potential, with D3's dispersion, laid the sheet on the film and set the stack's height. Then r²SCAN+rVV10 relaxed its atoms for up to about eight steps at Γ, and r²SCAN at one other k-point lined up the sheet and the film's middle by the potentials at their atoms. The insulator's edges are medians over 6 cells of the glass alone, which PET-MAD quenched and r²SCAN relaxed. They are from PBE0 with 1/ε∞ of exact exchange, in one snapshot of PET-MAD's zero-point and 300 K vibrations. The sheet is cut from the 2H crystal, as r²SCAN+rVV10 relaxes that. Its edges are the free sheet's in HSE06, each moved as spin–orbit coupling moves r²SCAN's. The code is our DFT code, but for the crystal, the spin–orbit shifts and the glass's ε∞, which are VASP's.", "check_against_measurements": {"summary": "This method failed its check, against 20 barriers for holes by photoemission on MoS₂ and WS₂ of one or more layers. A change of insulator was 1.31 eV off (root mean square), where 0.5 was allowed and predicting no change gives 1.28. The values were 1.0 eV off, and the worst, one each of TiO₂ and ZnO, 2.5 eV. Three changes of channel on silica were 0.95 eV off, against 0.57. Six conduction edges by internal photoemission were from 0.4 eV too low to 1.4 eV too high. These figures are from before hydrogen was tethered to the anions in the melt. The channel's gap, which the barrier for electrons subtracts, is unchecked, as are the density, the permittivity and the bonds.", "properties": {}}, "caveats": ["The barriers rest on the dipoles of the film's faces, which the potential and the assumed amount of hydrogen set, and the standard errors leave that out. The potential feels no long-range field, and nothing keeps a film unpolarised. So a stack's barriers are for the film's middle, between faces whose own can differ by 2 eV. An insulator that is grown on a sheet may meet it quite differently, and its screening of the sheet's gap isn't included.", "A stack has a gap if r²SCAN gives it over 0.3 eV at its one k-point. The others are averaged in, and the mean is unsound if they are the majority.", "By our own rule, a cell is partly crystallised if its cations' strongest Bragg peak is over half a perfect crystal's. Glassy ones have 0.15 to 0.4 of it, and some lie between.", "The hybrid's gaps of these glasses can miss those of real films by about 2 eV either way. Silica's is 9.9 eV against a measured 8.9 (Afanas'ev and Stesmans, 2000).", "The quick quench leaves defects in some films, such as molecules of water, or silicon with under four anions."], "against_photoemission": "This very pair wasn't compared. In the check's HfO₂ on multilayer MoS₂, the barrier for holes is 0.19 eV above the median of 2 series of measurements (whose values span 0.2 eV). This design may miss by another amount.", "this_stack": {"electron_barrier_ev": 2.84, "hole_barrier_ev": 1.26, "r2scan_gap_at_one_k_point_ev": 2.07}, "mean_of_all_stacks": {"electron_barrier_ev": 2.757, "hole_barrier_ev": 1.343, "percent_with_a_gap": 100.0}, "partly_crystallised": false, "strongest_bragg_peak_of_the_cations": 0.269, "closest_pair_across_without_hydrogen": {"atoms": "S–Mg", "angstrom": 2.75}, "hydrogens_on_no_anion": 0, "oxygens_with_two_or_more_hydrogens": 0, "quench_ps": 15.0, "structure_from_learned_potential": {"lattice_angstrom": [[11.0, 0.0, 0.0], [-5.5, 9.526, 0.0], [0.0, 0.0, 22.757]], "sites_fractional": [["Mo", 0.1611, 0.6916, 0.0667], ["S", 0.827, 0.3577, 0.9994], ["S", 0.8284, 0.3584, 0.136], ["Mo", 0.3282, 0.0244, 0.0678], ["S", 0.9937, 0.6909, 0.9987], ["S", 0.9942, 0.692, 0.1351], ["Mo", 0.1604, 0.1902, 0.068], ["S", 0.829, 0.8587, 0.9993], ["S", 0.8291, 0.8601, 0.1339], ["Mo", 0.3275, 0.5239, 0.0667], ["S", 0.9949, 0.1929, 0.9995], ["S", 0.9932, 0.1925, 0.1352], ["Mo", 0.4937, 0.8567, 0.0663], ["S", 0.1606, 0.5241, 0.9985], ["S", 0.1618, 0.5253, 0.1351], ["Mo", 0.4948, 0.3572, 0.0682], ["S", 0.1625, 0.0247, 0.9995], ["S", 0.1612, 0.0239, 0.1361], ["Mo", 0.6595, 0.6898, 0.0669], ["S", 0.3282, 0.3555, 0.0], ["S", 0.3274, 0.3583, 0.1361], ["Mo", 0.8277, 0.0263, 0.0666], ["S", 0.4937, 0.69, 0.9978], ["S", 0.4921, 0.6907, 0.1343], ["Mo", 0.6602, 0.19, 0.0678], ["S", 0.3278, 0.8588, 0.9985], ["S", 0.3287, 0.8574, 0.1355], ["Mo", 0.8273, 0.5249, 0.0676], ["S", 0.4944, 0.1913, 0.9997], ["S", 0.4951, 0.191, 0.1363], ["Mo", 0.9967, 0.8585, 0.0671], ["S", 0.6598, 0.5224, 0.9992], ["S", 0.6609, 0.5249, 0.1361], ["Mo", 0.9946, 0.3584, 0.0673], ["S", 0.6604, 0.0247, 0.9984], ["S", 0.6595, 0.0218, 0.1352], ["O", 0.0147, 0.9875, 0.3749], ["Hf", 0.5286, 0.1295, 0.6572], ["O", 0.3463, 0.1291, 0.7146], ["O", 0.833, 0.5634, 0.6248], ["Mg", 0.3318, 0.9982, 0.4278], ["O", 0.2805, 0.315, 0.6457], ["O", 0.1965, 0.5833, 0.7665], ["Mg", 0.0343, 0.6219, 0.7585], ["O", 0.8298, 0.509, 0.2682], ["Mg", 0.3437, 0.5542, 0.8031], ["O", 0.4665, 0.4821, 0.3047], ["O", 0.003, 0.0921, 0.2558], ["Hf", 0.6069, 0.7328, 0.6981], ["O", 0.6448, 0.422, 0.5062], ["O", 0.7346, 0.8622, 0.6333], ["Hf", 0.0138, 0.5671, 0.6216], ["O", 0.2804, 0.3725, 0.7566], ["O", 0.125, 0.6984, 0.2626], ["Hf", 0.8442, 0.996, 0.3994], ["O", 0.1107, 0.5081, 0.4622], ["O", 0.7565, 0.1713, 0.2614], ["O", 0.7268, 0.6856, 0.539], ["O", 0.9832, 0.7731, 0.7618], ["O", 0.4416, 0.7475, 0.6479], ["Hf", 0.8024, 0.8984, 0.5507], ["O", 0.903, 0.1213, 0.559], ["Hf", 0.4486, 0.3604, 0.7036], ["O", 0.4976, 0.9876, 0.7232], ["Hf", 0.1374, 0.0403, 0.304], ["O", 0.5977, 0.5533, 0.7469], ["O", 0.9385, 0.2482, 0.7719], ["O", 0.5369, 0.3146, 0.6329], ["O", 0.141, 0.7368, 0.6839], ["O", 0.9599, 0.4507, 0.7039], ["O", 0.2268, 0.2476, 0.3216], ["O", 0.0172, 0.9746, 0.5428], ["O", 0.5455, 0.6729, 0.4218], ["O", 0.7746, 0.8391, 0.7512], ["O", 0.5288, 0.1818, 0.4584], ["O", 0.9978, 0.1886, 0.6671], ["O", 0.0774, 0.3926, 0.2723], ["Hf", 0.9991, 0.3152, 0.5012], ["O", 0.1028, 0.7142, 0.553], ["Mg", 0.112, 0.0613, 0.4544], ["O", 0.395, 0.9477, 0.5101], ["O", 0.9867, 0.1643, 0.4452], ["Mg", 0.2518, 0.4304, 0.3055], ["O", 0.1435, 0.8912, 0.4682], ["Hf", 0.4452, 0.0963, 0.7881], ["O", 0.6756, 0.0429, 0.412], ["O", 0.6487, 0.1635, 0.825], ["Hf", 0.6293, 0.0703, 0.3264], ["O", 0.311, 0.1706, 0.4129], ["O", 0.4592, 0.9051, 0.3002], ["O", 0.8085, 0.854, 0.4576], ["O", 0.976, 0.8535, 0.2669], ["Hf", 0.3357, 0.7794, 0.7188], ["Hf", 0.2014, 0.2126, 0.825], ["O", 0.3576, 0.6518, 0.5323], ["O", 0.0522, 0.6712, 0.3664], ["O", 0.2724, 0.8951, 0.777], ["Hf", 0.5671, 0.682, 0.3303], ["O", 0.2451, 0.944, 0.3435], ["O", 0.7555, 0.69, 0.871], ["Hf", 0.8939, 0.3683, 0.2816], ["Hf", 0.651, 0.5024, 0.5854], ["O", 0.3546, 0.9448, 0.62], ["Hf", 0.7044, 0.6321, 0.4503], ["O", 0.6206, 0.0955, 0.5854], ["Hf", 0.1048, 0.156, 0.598], ["O", 0.3444, 0.6235, 0.3448], ["Hf", 0.426, 0.2931, 0.3397], ["O", 0.5218, 0.5499, 0.6458], ["O", 0.6225, 0.9024, 0.5229], ["O", 0.838, 0.5061, 0.7925], ["O", 0.4541, 0.4581, 0.5423], ["O", 0.7511, 0.6816, 0.3575], ["O", 0.277, 0.4138, 0.8656], ["O", 0.8579, 0.5745, 0.4429], ["O", 0.1841, 0.5135, 0.6454], ["Hf", 0.6229, 0.086, 0.4945], ["O", 0.8457, 0.3387, 0.365], ["Hf", 0.3346, 0.5951, 0.4414], ["O", 0.7215, 0.9199, 0.325], ["Hf", 0.7861, 0.6656, 0.7901], ["Hf", 0.4209, 0.313, 0.4803], ["Mg", 0.907, 0.0516, 0.739], ["O", 0.3529, 0.1547, 0.266], ["O", 0.1662, 0.3362, 0.5504], ["Hf", 0.1449, 0.9364, 0.7202], ["O", 0.3486, 0.1686, 0.8393], ["Hf", 0.1042, 0.38, 0.7147], ["O", 0.7962, 0.274, 0.4824], ["Hf", 0.2645, 0.7747, 0.3306], ["Hf", 0.4476, 0.8458, 0.5704], ["O", 0.2773, 0.1479, 0.5335], ["Hf", 0.7132, 0.3522, 0.4214], ["Hf", 0.3341, 0.4989, 0.5961], ["O", 0.57, 0.2165, 0.3459], ["O", 0.7299, 0.2074, 0.684], ["O", 0.3161, 0.41, 0.4417], ["O", 0.0536, 0.1192, 0.8833], ["Hf", 0.7908, 0.3156, 0.7589], ["Mg", 0.8354, 0.2031, 0.6179], ["O", 0.4695, 0.7249, 0.7599], ["O", 0.2851, 0.7642, 0.4219], ["O", 0.6542, 0.7308, 0.2466], ["Hf", 0.0777, 0.6808, 0.456], ["O", 0.5813, 0.2828, 0.7454], ["O", 0.5697, 0.4267, 0.4065], ["Mg", 0.8301, 0.9132, 0.2531], ["O", 0.9471, 0.3894, 0.5767], ["O", 0.0888, 0.0666, 0.7616], ["O", 0.1292, 0.9892, 0.637], ["Hf", 0.9153, 0.6812, 0.3123], ["Hf", 0.2005, 0.9371, 0.5583], ["H", 0.1429, 0.7194, 0.2215], ["H", 0.6336, 0.6539, 0.2207], ["H", 0.0238, 0.1888, 0.2584], ["H", 0.3973, 0.1002, 0.2578], ["H", 0.2675, 0.4201, 0.9073], ["H", 0.766, 0.7441, 0.9056], ["H", 0.002, 0.0255, 0.8983], ["H", 0.6783, 0.1142, 0.8509]]}, "structure_after_r2scan": {"lattice_angstrom": [[11.0, 0.0, 0.0], [-5.5, 9.526, 0.0], [0.0, 0.0, 22.757]], "sites_fractional": [["Mo", 0.1638, 0.7172, 0.0662], ["S", 0.8304, 0.3837, 0.9981], ["S", 0.8313, 0.3838, 0.1357], ["Mo", 0.3311, 0.0509, 0.0673], ["S", 0.9968, 0.7167, 0.9976], ["S", 0.9972, 0.7172, 0.1347], ["Mo", 0.1624, 0.2159, 0.0677], ["S", 0.8307, 0.8843, 0.9982], ["S", 0.831, 0.8851, 0.134], ["Mo", 0.3299, 0.5503, 0.0667], ["S", 0.9982, 0.2188, 0.9982], ["S", 0.9959, 0.2181, 0.1355], ["Mo", 0.4971, 0.8835, 0.0658], ["S", 0.1639, 0.5504, 0.9976], ["S", 0.1642, 0.5511, 0.1353], ["Mo", 0.4972, 0.3828, 0.0678], ["S", 0.1654, 0.0513, 0.9986], ["S", 0.1638, 0.0494, 0.136], ["Mo", 0.6627, 0.7161, 0.0665], ["S", 0.3302, 0.3817, 0.9998], ["S", 0.3295, 0.3836, 0.1364], ["Mo", 0.8308, 0.0523, 0.0662], ["S", 0.4966, 0.7159, 0.9974], ["S", 0.4958, 0.7172, 0.1346], ["Mo", 0.664, 0.2169, 0.0669], ["S", 0.3304, 0.8848, 0.9977], ["S", 0.3311, 0.8834, 0.1352], ["Mo", 0.8306, 0.5504, 0.0667], ["S", 0.4974, 0.2174, 0.9985], ["S", 0.4982, 0.2165, 0.1362], ["Mo", 0.9985, 0.8841, 0.0665], ["S", 0.6624, 0.5483, 0.9985], ["S", 0.6642, 0.5502, 0.1354], ["Mo", 0.9976, 0.3843, 0.0667], ["S", 0.664, 0.0515, 0.9974], ["S", 0.6628, 0.049, 0.135], ["O", 0.013, 0.984, 0.3744], ["Hf", 0.5257, 0.1201, 0.6576], ["O", 0.3453, 0.1215, 0.7151], ["O", 0.833, 0.556, 0.6239], ["Mg", 0.3281, 0.9863, 0.4271], ["O", 0.2781, 0.3029, 0.645], ["O", 0.1912, 0.5736, 0.767], ["Mg", 0.0309, 0.6144, 0.758], ["O", 0.8309, 0.5061, 0.2729], ["Mg", 0.3361, 0.5427, 0.8033], ["O", 0.4734, 0.4781, 0.3038], ["O", 0.0072, 0.0873, 0.2531], ["Hf", 0.6031, 0.7233, 0.6985], ["O", 0.6474, 0.4176, 0.5057], ["O", 0.7369, 0.8538, 0.635], ["Hf", 0.014, 0.5592, 0.6215], ["O", 0.2765, 0.3628, 0.7562], ["O", 0.1253, 0.6964, 0.2612], ["Hf", 0.8417, 0.988, 0.401], ["O", 0.1129, 0.5003, 0.4636], ["O", 0.7651, 0.1745, 0.2631], ["O", 0.7203, 0.6761, 0.54], ["O", 0.9791, 0.7655, 0.759], ["O", 0.4458, 0.7491, 0.6495], ["Hf", 0.7991, 0.8884, 0.5518], ["O", 0.9008, 0.1118, 0.5593], ["Hf", 0.4455, 0.3513, 0.7033], ["O", 0.4951, 0.9806, 0.7243], ["Hf", 0.1394, 0.0351, 0.3048], ["O", 0.5976, 0.5456, 0.7466], ["O", 0.9363, 0.2407, 0.7722], ["O", 0.5363, 0.3064, 0.6336], ["O", 0.1407, 0.7289, 0.6837], ["O", 0.9572, 0.4437, 0.7035], ["O", 0.2335, 0.2442, 0.3173], ["O", 0.0132, 0.9618, 0.5439], ["O", 0.5473, 0.6662, 0.4223], ["O", 0.7688, 0.8302, 0.7533], ["O", 0.527, 0.1765, 0.4593], ["O", 0.996, 0.1816, 0.667], ["O", 0.0835, 0.3944, 0.2733], ["Hf", 0.9963, 0.3072, 0.5014], ["O", 0.1058, 0.7051, 0.5527], ["Mg", 0.1107, 0.0517, 0.4544], ["O", 0.3925, 0.9394, 0.5101], ["O", 0.9832, 0.1548, 0.4465], ["Mg", 0.2579, 0.4275, 0.3045], ["O", 0.1394, 0.8798, 0.4673], ["Hf", 0.4429, 0.0889, 0.789], ["O", 0.6738, 0.0354, 0.4132], ["O", 0.6471, 0.1553, 0.8251], ["Hf", 0.6346, 0.067, 0.3268], ["O", 0.3104, 0.1609, 0.4097], ["O", 0.4569, 0.9112, 0.3006], ["O", 0.8095, 0.8466, 0.4587], ["O", 0.9782, 0.848, 0.2668], ["Hf", 0.3341, 0.7716, 0.7198], ["Hf", 0.1939, 0.2009, 0.8242], ["O", 0.3596, 0.6417, 0.5324], ["O", 0.0539, 0.6452, 0.3654], ["O", 0.2696, 0.8876, 0.7772], ["Hf", 0.5718, 0.6754, 0.3308], ["O", 0.229, 0.9229, 0.3447], ["O", 0.7737, 0.6975, 0.8729], ["Hf", 0.9008, 0.3691, 0.2869], ["Hf", 0.649, 0.4927, 0.5853], ["O", 0.3522, 0.9378, 0.62], ["Hf", 0.7049, 0.6248, 0.4515], ["O", 0.6181, 0.0863, 0.586], ["Hf", 0.1009, 0.1457, 0.5979], ["O", 0.3504, 0.6207, 0.3438], ["Hf", 0.4311, 0.2878, 0.3388], ["O", 0.5173, 0.5403, 0.6456], ["O", 0.6202, 0.894, 0.5242], ["O", 0.8355, 0.4997, 0.7925], ["O", 0.4516, 0.4434, 0.5422], ["O", 0.7557, 0.6793, 0.3584], ["O", 0.2655, 0.4011, 0.8653], ["O", 0.8604, 0.5705, 0.4415], ["O", 0.1869, 0.5077, 0.6461], ["Hf", 0.6185, 0.0774, 0.4953], ["O", 0.8522, 0.3284, 0.3696], ["Hf", 0.3372, 0.5881, 0.4413], ["O", 0.7222, 0.9167, 0.3249], ["Hf", 0.7854, 0.66, 0.7899], ["Hf", 0.4198, 0.3029, 0.479], ["Mg", 0.9027, 0.043, 0.7383], ["O", 0.356, 0.1344, 0.2698], ["O", 0.1636, 0.3256, 0.5497], ["Hf", 0.1443, 0.9287, 0.7194], ["O", 0.3399, 0.1571, 0.8393], ["Hf", 0.1003, 0.3725, 0.7149], ["O", 0.7928, 0.2656, 0.4846], ["Hf", 0.2647, 0.764, 0.3301], ["Hf", 0.4439, 0.8357, 0.5704], ["O", 0.2723, 0.1364, 0.5303], ["Hf", 0.7144, 0.3458, 0.4225], ["Hf", 0.3298, 0.4843, 0.5948], ["O", 0.5785, 0.2155, 0.3474], ["O", 0.7281, 0.2002, 0.6843], ["O", 0.3166, 0.4026, 0.4402], ["O", 0.0439, 0.1046, 0.8832], ["Hf", 0.7879, 0.3086, 0.7591], ["Mg", 0.8323, 0.1935, 0.6181], ["O", 0.4649, 0.7139, 0.761], ["O", 0.2867, 0.7575, 0.4215], ["O", 0.6566, 0.7276, 0.2464], ["Hf", 0.0789, 0.6705, 0.4555], ["O", 0.579, 0.2747, 0.7464], ["O", 0.5698, 0.4203, 0.4066], ["Mg", 0.8341, 0.9087, 0.2546], ["O", 0.9484, 0.3809, 0.5778], ["O", 0.0846, 0.0572, 0.7608], ["O", 0.1303, 0.9832, 0.6367], ["Hf", 0.9238, 0.6796, 0.3153], ["Hf", 0.198, 0.9274, 0.5579], ["H", 0.1424, 0.7403, 0.2232], ["H", 0.64, 0.6481, 0.2227], ["H", 0.0273, 0.1836, 0.2565], ["H", 0.3946, 0.0723, 0.2693], ["H", 0.2565, 0.4056, 0.9071], ["H", 0.747, 0.7571, 0.8931], ["H", 0.9956, 0.0046, 0.8892], ["H", 0.6792, 0.1068, 0.8502]]}, "definitions": "The barrier for holes is the channel's valence edge less the insulator's, and that for electrons is the insulator's conduction edge less the channel's. By our own rule, the glass's valence edge passes over one filled level for every 20 anions, which in oxides usually puts it 0.2 to 0.7 eV under the highest, and with nitrogen can put it further. Its conduction edge passes over up to as many empty levels that are spread over fewer than ten atoms.", "run_times": ["r²SCAN and HSE06 on the channel in our DFT code, 2 runs (3 to 12 atoms): 8 to 30 s each on 16 vCPUs (AMD EPYC, Intel Xeon).", "melt, quench and vibrations of the glass with PET-MAD, 6 runs (98 atoms): 1,162 to 2,651 s each on 4 vCPUs (AMD EPYC, Intel Xeon).", "r²SCAN relaxation of the glass in our DFT code, 6 runs (98 atoms): 187 to 298 s each on 16 vCPUs (AMD EPYC).", "levels of the glass in our DFT code, once with HSE06 and twice with dielectric-dependent PBE0, 6 runs (98 atoms): 358 to 426 s each on 16 vCPUs (AMD EPYC).", "melt and quench of the film with PET-MAD, 16 runs (124 atoms): 1,850 to 2,844 s each on 4 vCPUs (AMD EPYC).", "relaxation of the sheet on the film with PET-MAD and D3, 16 runs (160 atoms): 450 to 684 s each on 4 vCPUs (AMD EPYC).", "r²SCAN+rVV10 relaxation of the stack in our DFT code, 16 runs (160 atoms): 81 to 270 s each on 16 vCPUs (AMD EPYC, Intel Xeon)."]}